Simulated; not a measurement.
{"formula": "Mg2Ge", "space_group": "Fm-3m", "property": "the band gap in LAK, TASK, mTASK or HLE17, semilocal stand-ins for a hybrid", "method": {"name": "a meta-GGA made for gaps, starting from the crystal as relaxed in r²SCAN", "program": "VASP 6.6.1", "settings": {"functional": "LAK"}, "run_in": "LAK", "in_general": "Each meta-GGA is self-consistent on the ground state's structure and magnetic order, without spin–orbit coupling. In our tests against measured gaps, mean errors for s–p semiconductors and wide-gap insulators were: TASK +0.1 and −0.5 eV, mTASK +0.4 and +0.5, LAK −0.2 and −2.4, HLE17 −0.3 and −1.7, and r²SCAN −0.6 and −2.5. All were low for oxides with empty d shells, and TASK averaged −0.7 in oxides and fluorides. VASP gives the levels, and our own scripts find the band edges. Any check in GPAW calls Libxc through a wrapper of our own for LAK and HLE17, and makes some of its PAW files afresh."}, "structure": {"cell": {"a": 6.367}, "sites": [["Mg", "8c", 0.25, 0.25, 0.25], ["Ge", "4a", 0, 0, 0]], "relaxed_in": "r²SCAN", "starting_structure": "a measured one from the Crystallography Open Database"}, "values": {"band_gap_in_LAK_in_eV": 0.72, "excess_of_the_least_direct_gap_over_the_band_gap_in_LAK_in_eV": 1.42}, "notes_on_the_results": {"notes": ["Band gap in LAK, by VASP, on the structure that r²SCAN gave: 0.72 eV, indirect, from Γ to X. The least direct gap is 2.14 eV, at Γ.", "Band gap in r²SCAN itself, by our DFT code in the ground state: 0.44 eV, indirect, from Γ to X."]}, "run_times": {"this_calculation": ["VASP, LAK ground state and band-edge search (3 atoms, 7×7×7 k-mesh): 65 s on 16 vCPUs (AMD EPYC)."]}}